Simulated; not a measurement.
{"formula": "U", "space_group": "Cmcm", "property": "orbital make-up of the electronic states", "method": {"name": "r²SCAN, with Löwdin's projections of the states", "program": "our DFT code", "known_error": "In our tests on 61 crystals, our DFT code and VASP agreed within 0.05 eV on a centre and 1 point on a share nine times in ten, but another choice of orbitals often changes a share by 10 to 60% of itself, and typically moves a centre by 0.1 eV, or by 0.3 for an early metal's d and 0.7 for a metal's p."}, "notes": ["Our DFT code projects the states on free atoms' orbitals, made orthogonal by Löwdin's method, and our own script averages over energy, so counts and shares are approximate.", "A shell's centre is the mean energy of the middle 80% of its filled states, over all its element's atoms, and its marks are the means around their 10% and 90% points. Its count includes its share of the bonds, so a formally empty shell has one too.", "Energies are from the Fermi level, and states are counted down to −12 eV, or −17 for U 6d. A shell may have gaps between its marks, so its centre is a mean and needn't be a level. Weight in a distant band can pull a mark far out, and the centre too.", "In reality the 5f states of U are much changed by spin–orbit coupling and by correlation, which are left out, so their figures are only a rough guide.", "Densities of states are of both spins, and are converged to about 5%, except beside narrow peaks and in dips. Those at the Fermi level are averaged over about 0.1 eV, so beside a steep edge they take in its tail.", "The rest of the states lies in shells that aren't named, such as most elements' outer s, or in no orbital, as between the atoms. Most metals' empty p shells aren't projected on, so their neighbours' counts and shares take in part of that weight.", "The d shell of U is wide enough to take in part of the neighbours' states, so its weight in the filled states and at the Fermi level can be too high.", "The remaining notes are on the crystal's structure and ground state.", "DFT can miss strong correlation in the 5f bands of uranium, so the real states at the Fermi level may be quite different."], "values": {"filled_shells": {"U 6d": {"electrons_per_atom": 2.5, "centre_eV": -2.32, "lower_mark_eV": -4.0, "upper_mark_eV": -0.7}, "U 5f": {"electrons_per_atom": 3.1, "centre_eV": -1.05, "lower_mark_eV": -2.5, "upper_mark_eV": -0.2}}, "states_at_the_fermi_level_per_eV_per_atom": 1.9, "mean_states_per_eV_per_atom_in_ranges_from_the_fermi_level": {"−1.5 to 0 eV": 1.94, "−0.3 to 0 eV": 1.98, "0 to 0.3 eV": 1.9, "0 to 1.5 eV": 3.26}, "shares_at_the_fermi_level_percent": {"U 5f": 83, "U 6d": 13, "the rest": 4}, "states_at_the_fermi_level_per_eV_per_atom_of_its_element": {"U 6d": 0.25, "U 5f": 1.57}}, "structure": {"cell": {"a": 2.764, "b": 5.858, "c": 4.842}, "sites": [["U", "4c", 0, 0.0956, 0.25]], "relaxed_in": "r²SCAN", "starting_structure": "a measured one from the Crystallography Open Database"}, "ground_state": {"method": "r²SCAN", "program": "our DFT code", "energy_above_hull_meV_per_atom": 0, "magnetic_order": "none"}, "notes_on_the_results": {"notes": ["Within 1.5 eV of the Fermi level the density of states, per eV and atom and averaged over about 0.1 eV, is highest (4.72) at +1.20 eV. Within 1.5 eV of the Fermi level it is lowest (1.58) at −1.10 eV."]}, "run_times": {"this_property": ["Our DFT code, r²SCAN single point with density of states (2 atoms, 1,568 k-points, 9,464-point k-mesh for the density of states): 27 s on 4 vCPUs (AMD EPYC)."]}}